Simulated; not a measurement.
{"series": "insertion in a surface bond, as the site's atoms change (reaction: SiHSiH₃(g) + H* → SiH₂(SiH₃)*; crystal: Si; face: (001)-2×1; cover of the other sites: H)", "what_changes": "the site's atoms", "about": "These values are gathered from the members' own records, and the series may have further members that aren't given here. A pair of members is compared in the methods that have both. The methods disagree on it if two put it in opposite orders, each by more than any stated margin, and it's otherwise too close to tell if one is within that margin. Signs are counted likewise. A percentage is null where the mean size is within the margin. Agreement between methods doesn't show that they're right.", "quantities": [{"quantity": "the largest rise on the whole way from the reactants to the products, any desorption included, in eV", "methods_and_checks": ["Plane-wave PAW DFT on slabs in the DFT code, with no zero-point terms. A learned potential proposed the structures, r²SCAN+rVV10 converged them, and any other method is a single point on those. This sort of step hasn't been checked against measurements. Where 17 of our saddles' energies from the gas were set against experiments, mostly for small molecules on silicon and metals, r²SCAN+rVV10 was off by 0.38 eV on average (70% of their mean size), and too low in 16. On the same structures the error was 0.30 eV (55%) in rev-vdW-DF2, 0.28 eV (51%) in RPBE. RPBE has no dispersion term, so can put a state that dispersion binds, as it does a large adsorbed molecule, far too high. The methods' agreement is therefore also counted without it. A value “on a cluster” is a hybrid's on the slab, corrected to the named method on a cluster that is cut from it, and so isn't independent of that hybrid's."], "members": [{"member": "at a surface Ge atom next to Ge", "note": "No saddle was found. Its own record lists a doubt.", "r²SCAN+rVV10": 0.0}, {"member": "at a surface Ge atom next to Si", "note": "No saddle was found. Its own record lists a doubt.", "r²SCAN+rVV10": 0.0}, {"member": "at a surface Si atom", "note": "No saddle was found. Its own record lists a doubt.", "r²SCAN+rVV10": 0.0}]}, {"quantity": "the reaction energy, in eV", "methods_and_checks": ["Plane-wave PAW DFT on slabs in the DFT code, with no zero-point terms. A learned potential proposed the structures, r²SCAN+rVV10 converged them, and any other method is a single point on those. This sort of step hasn't been checked against measurements. Where 17 of our saddles' energies from the gas were set against experiments, mostly for small molecules on silicon and metals, r²SCAN+rVV10 was off by 0.38 eV on average (70% of their mean size), and too low in 16. On the same structures the error was 0.30 eV (55%) in rev-vdW-DF2, 0.28 eV (51%) in RPBE. RPBE has no dispersion term, so can put a state that dispersion binds, as it does a large adsorbed molecule, far too high. The methods' agreement is therefore also counted without it. A value “on a cluster” is a hybrid's on the slab, corrected to the named method on a cluster that is cut from it, and so isn't independent of that hybrid's."], "members": [{"member": "at a surface Ge atom next to Ge", "note": "Its own record lists a doubt.", "r²SCAN+rVV10": -3.13, "CCSD(T) on a cluster": -3.0, "HSE06-D3(BJ)": -3.25, "rev-vdW-DF2": -2.91, "RPBE": -2.43, "ωB97M-V": -2.93}, {"member": "at a surface Ge atom next to Si", "note": "Its own record lists a doubt.", "r²SCAN+rVV10": -3.15, "CCSD(T) on a cluster": -3.01, "HSE06-D3(BJ)": -3.26, "rev-vdW-DF2": -2.94, "RPBE": -2.48, "ωB97M-V": -2.94}, {"member": "at a surface Si atom", "note": "Its own record lists a doubt.", "r²SCAN+rVV10": -3.02, "CCSD(T) on a cluster": -2.87, "HSE06-D3(BJ)": -3.15, "rev-vdW-DF2": -2.81, "RPBE": -2.34, "ωB97M-V": -2.79}], "agreement": {"margin": 0.03, "all methods but CCSD(T) on a cluster and RPBE": {"on_each_member's_sign": {"agree": 3, "disagree": 0}, "on_each_pair's_order": {"agree": 2, "disagree": 0, "too_close_to_tell": 1}}, "all methods": {"on_each_member's_sign": {"agree": 3, "disagree": 0}, "on_each_pair's_order": {"agree": 2, "disagree": 0, "too_close_to_tell": 1}}, "HSE06-D3(BJ) against r²SCAN+rVV10": {"on_each_member's_sign": {"agree": 3, "disagree": 0}, "on_each_pair's_order": {"agree": 2, "disagree": 0, "too_close_to_tell": 1}, "mean_difference": -0.12, "mean_absolute_difference_as_percent_of_the_mean_size": 3.9, "mean_absolute_difference_in_changes_between_members_as_percent_of_their_mean_size": 15.4}, "rev-vdW-DF2 against r²SCAN+rVV10": {"on_each_member's_sign": {"agree": 3, "disagree": 0}, "on_each_pair's_order": {"agree": 2, "disagree": 0, "too_close_to_tell": 1}, "mean_difference": 0.213, "mean_absolute_difference_as_percent_of_the_mean_size": 6.9, "mean_absolute_difference_in_changes_between_members_as_percent_of_their_mean_size": 7.7}, "ωB97M-V against r²SCAN+rVV10": {"on_each_member's_sign": {"agree": 3, "disagree": 0}, "on_each_pair's_order": {"agree": 2, "disagree": 0, "too_close_to_tell": 1}, "mean_difference": 0.213, "mean_absolute_difference_as_percent_of_the_mean_size": 6.9, "mean_absolute_difference_in_changes_between_members_as_percent_of_their_mean_size": 23.1}, "CCSD(T) on a cluster against r²SCAN+rVV10": {"on_each_member's_sign": {"agree": 3, "disagree": 0}, "on_each_pair's_order": {"agree": 2, "disagree": 0, "too_close_to_tell": 1}, "mean_difference": 0.14, "mean_absolute_difference_as_percent_of_the_mean_size": 4.5, "mean_absolute_difference_in_changes_between_members_as_percent_of_their_mean_size": 15.4}, "RPBE against r²SCAN+rVV10": {"on_each_member's_sign": {"agree": 3, "disagree": 0}, "on_each_pair's_order": {"agree": 2, "disagree": 0, "too_close_to_tell": 1}, "mean_difference": 0.683, "mean_absolute_difference_as_percent_of_the_mean_size": 22.0, "mean_absolute_difference_in_changes_between_members_as_percent_of_their_mean_size": 23.1}}}]}